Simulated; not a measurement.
{"formula": "Na2MgPt2O6", "space_group": "C2/m", "property": "electric field gradients and quadrupole couplings", "method": {"name": "r²SCAN", "program": "dft", "known_error": "In our tests on 74 crystals, 83 quadrupole couplings of various elements lay typically 10% from the measured ones, and within 25% four times in five, though small ones can be far off."}, "notes": ["The gradients are for atoms at rest. Vzz is the tensor's principal value of largest size. A coupling is the size of eQVzz/h, for the isotope's tabulated quadrupole moment Q (Stone, IAEA, INDC(NDS)-0833, 2021). A site's number counts its element's sites in the structure's order.", "Spin–orbit coupling is left out, which can move the gradients at and beside Pt. In our tests it moved some heavy elements' by next to nothing, and Bi's in Bi₂Se₃ by over half.", "The remaining notes are on the crystal's structure and ground state.", "In our tests on compounds of Rh, Ir, Pd, Pt or Au with oxygen or a halogen, the gap in r²SCAN was typically 30 to 50% narrower than HSE06's, which may itself be too wide."], "values": {"sites": {"Na": {"Vzz_1e21_V_per_m2": -0.68, "asymmetry": 0.45, "Vzz_axis": "at 41° to its shortest bond (to O)", "isotope": "23Na", "quadrupole_coupling_size_MHz": 1.71, "highest_NQR_line_MHz": 0.883}, "Mg": {"Vzz_1e21_V_per_m2": 1.37, "asymmetry": 0.67, "isotope": "25Mg", "quadrupole_coupling_size_MHz": 6.6, "highest_NQR_line_MHz": 1.85}, "Pt": {"Vzz_1e21_V_per_m2": null}, "O1": {"Vzz_1e21_V_per_m2": -12.9, "asymmetry": 0.39, "isotope": "17O", "quadrupole_coupling_size_MHz": 8.0, "highest_NQR_line_MHz": 2.33}, "O2": {"Vzz_1e21_V_per_m2": -12.6, "asymmetry": 0.48, "isotope": "17O", "quadrupole_coupling_size_MHz": 7.8, "highest_NQR_line_MHz": 2.25}}}, "structure": {"cell": {"a": 5.277, "b": 9.269, "c": 5.644, "beta": 108.39}, "sites": [["Na", "4g", 0, 0.1653, 0], ["Mg", "2c", 0, 0, 0.5], ["Pt", "4h", 0, 0.3347, 0.5], ["O", "4i", 0.2698, 0, 0.3071], ["O", "8j", 0.2331, 0.1729, 0.694]], "relaxed_in": "r²SCAN", "starting_structure": "a calculated one from the Alexandria database"}, "ground_state": {"method": "r²SCAN", "program": "dft", "energy_above_hull_meV_per_atom": 0, "magnetic_order": "none"}, "notes_on_the_results": {"notes": ["In 10²¹ V/m², Vzz comes out as +2.59 (asymmetry 0.34) at Pt. That isn't given as a value, since it's what is left of large parts that cancel, on which our codes have disagreed."]}, "run_times": {"this_property": ["r²SCAN single point with electric field gradients (11 atoms, 288 k-points): 25 s on 4 vCPUs (Intel Xeon)."]}}